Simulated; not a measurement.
{"formula": "CaMg14ZnO16", "space_group": "P4/mmm", "property": "electronic permittivity and Born charges", "method": {"name": "HSE06 perturbation theory, with the ions held, on the structure from r²SCAN", "program": "dft", "known_error": "In our tests of HSE06 on 19 crystals without moments, the electronic permittivity was typically 2% from the measured one, and at worst 35% too low."}, "notes": ["The indices and the reflectance, at normal incidence, hold well below the gap and above the vibrations, and the polarisability is by Clausius and Mossotti's relation. A single permittivity is a mean over directions, and the single index and the reflectance follow from the mean electronic permittivity. The principal indices are listed lowest first, and the birefringence is their spread.", "Tensors have x along a and y in the plane of a and b, and a Born tensor is that of the atom at its site's listed position, with a row for each direction of the field. An element's sites are numbered in the structure's order.", "The structure's stability wasn't tested in HSE06.", "The remaining notes are on the crystal's structure and ground state.", "The gap in r²SCAN is typically 20 to 30% too narrow, by our tests."], "caution": "Some of these results are doubtful; see the notes after them.", "structure": {"cell": {"a": 8.498, "c": 4.274}, "sites": [["Ca", "1a", 0, 0, 0], ["Mg", "2f", 0, 0.5, 0], ["Mg", "4j", 0.2535, 0.2535, 0], ["Mg", "4m", 0.256, 0, 0.5], ["Mg", "4o", 0.2509, 0.5, 0.5], ["Zn", "1c", 0.5, 0.5, 0], ["O", "1b", 0, 0, 0.5], ["O", "1d", 0.5, 0.5, 0.5], ["O", "2e", 0, 0.5, 0.5], ["O", "4k", 0.2505, 0.2505, 0.5], ["O", "4l", 0.2636, 0, 0], ["O", "4n", 0.2497, 0.5, 0]], "relaxed_in": "r²SCAN", "starting_structure": "a calculated one from the Materials Project"}, "values": {"electronic_permittivity": 3.11, "refractive_index": 1.76, "principal_refractive_indices": [1.759, 1.759, 1.768], "birefringence": 0.009, "reflectance_below_the_gap": 0.076, "electronic_polarisability_Å3_per_formula_unit": 30.4, "electronic_permittivity_tensor": [[3.09, 0, 0], [0, 3.09, 0], [0, 0, 3.13]], "born_charges_e": [{"site": "Ca", "mean": 2.3, "tensor": [[2.22, 0, 0], [0, 2.22, 0], [0, 0, 2.45]]}, {"site": "Mg1", "mean": 2.03, "tensor": [[2.13, 0, 0], [0, 1.99, 0], [0, 0, 1.99]]}, {"site": "Mg2", "mean": 2.02, "tensor": [[2.02, 0.07, 0], [0.07, 2.02, 0], [0, 0, 2.01]]}, {"site": "Mg3", "mean": 2.01, "tensor": [[2.02, 0, 0], [0, 2.0, 0], [0, 0, 2.02]]}, {"site": "Mg4", "mean": 2.02, "tensor": [[2.02, 0, 0], [0, 2.01, 0], [0, 0, 2.03]]}, {"site": "Zn", "mean": 2.25, "tensor": [[2.2, 0, 0], [0, 2.2, 0], [0, 0, 2.36]]}, {"site": "O1", "mean": -2.14, "tensor": [[-1.97, 0, 0], [0, -1.97, 0], [0, 0, -2.48]]}, {"site": "O2", "mean": -2.1, "tensor": [[-1.91, 0, 0], [0, -1.91, 0], [0, 0, -2.47]]}, {"site": "O3", "mean": -2.03, "tensor": [[-2.06, 0, 0], [0, -2.02, 0], [0, 0, -2.01]]}, {"site": "O4", "mean": -2.01, "tensor": [[-2.01, -0.04, 0], [-0.04, -2.01, 0], [0, 0, -2.02]]}, {"site": "O5", "mean": -2.05, "tensor": [[-2.13, 0, 0], [0, -2.03, 0], [0, 0, -2.0]]}, {"site": "O6", "mean": -2.06, "tensor": [[-2.23, 0, 0], [0, -1.96, 0], [0, 0, -1.99]]}]}, "ground_state": {"method": "r²SCAN", "program": "dft", "energy_above_hull_meV_per_atom": 42, "magnetic_order": "none"}, "notes_on_the_results": {"notes": ["Those differ slightly, which adds to the error of any difference between the runs, and can by itself fail a check.", "The field's k-mesh was a little too coarse. So HSE06's response is corrected by two thirds of the change that r²SCAN shows from that mesh to a converged one, since HSE06's electronic permittivity changed by about that share in our tests. Uncorrected, the mean electronic permittivity is 3.09."]}, "run_times": {"this_property": ["HSE06 single point (32 atoms, 8 k-points): 16 s on 16 vCPUs (Intel Xeon).", "HSE06 DFPT permittivity and Born charges with their ground state (32 atoms, 8 k-points): 5.3 min on 16 vCPUs (AMD EPYC).", "r²SCAN DFPT permittivity and Born charges with their ground state (32 atoms, 8 k-points): 2.2 min on 4 vCPUs (Intel Xeon).", "r²SCAN DFPT permittivity and Born charges with their ground state (32 atoms, 32 k-points, further k-points of its own for the field's response): 14 s on 16 vCPUs (AMD EPYC).", "Together these used 1.7 vCPU-hours."]}}